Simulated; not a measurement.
{"formula": "Si2ON2", "space_group": "Cmc2_1", "property": "point defect", "of": {"defect": "H on O's site"}, "method": {"name": "DD-RSH-CAM supercell at one k-point, with the atoms relaxed from where r²SCAN left them after a search in PBEsol, and corrected for its size, with r²SCAN's changes of energy in a larger supercell of 160 atoms", "program": "VASP 6.6.1, with our DFT code for the band gap and the permittivities, and pydefect 0.10.1 for the correction", "known_error": "This sort of defect wasn't checked systematically, but donors' levels deeper than 0.1 eV were 0.4 eV from measured ones on average, and anion vacancies' 0.2 eV; those tests had no larger supercell and no relaxation in the hybrid. This method failed a later check on impurities of many sorts, though it would have passed without the cases in Ge. It missed 6 of 24 measured levels, and we allowed at most a fifth. With each missed one put at a band edge, it was off by 19% of the gap on average, and a guess of mid-gap by 28%. That leaves out 82 more, which it hadn't settled or hadn't been run for. Of the 17 in hosts other than Ge it missed 3, and was off by 14%, against that guess's 25%."}, "notes": ["Charges from +1 to −3 were calculated, in a supercell of 80 atoms whose images lie 10.5 Å apart. There, at one mean-value k-point, away from Γ, VASP relaxed 18 defect structures with PBEsol, and then, with r²SCAN, the best at each charge that the defect held. A relaxation stops, often at its first step in the second functional, once it is predicted to gain under 4 meV more in the first or 8 meV in the second, and that gain is counted. One that runs out of steps may have up to 50 meV left. The size correction (after Kumagai and Oba) uses a static permittivity of 5.3 to 6.4 by axis.", "The study in r²SCAN has these doubts. A charge more negative than −1 would be unusual for this defect, and isn't counted. Its last electrons may be trapped on the host's atoms beside it. Whether a charge more negative than −1 is stable isn't known, since that turns on an energy that this method can't give. The hybrid started only from its structures, so a level beside a charge of −2 isn't settled here either.", "The remaining notes are on the crystal's structure and ground state.", "The gap in r²SCAN is typically 20 to 30% too narrow, by our tests."], "caution": "Some of these results are doubtful; see the notes after them.", "values": {"host_band_gap_eV": 8.13, "stable_charges": [1, 0, -1], "further_charges_may_be_stable": true, "transition_levels": [{"charges": "+1/0", "above_valence_band_eV": 4.85, "below_conduction_band_eV": 3.28}, {"charges": "0/-1", "above_valence_band_eV": 5.04, "below_conduction_band_eV": 3.1}], "capture_of_a_carrier": {"charge_before": 0, "captures": "hole", "zero_phonon_line_eV": 4.85, "relaxation_energy_eV": 0.93, "mean_phonon_energy_meV": 96, "huang_rhys_factor": 9.6, "classical_barrier_to_nonradiative_capture_eV": 4.15, "emission_peak_if_radiative_eV": 3.92, "emission_width_at_300_K_eV": 0.72}}, "structure": {"cell": {"a": 8.885, "b": 5.501, "c": 4.856}, "sites": [["Si", "8b", 0.1768, 0.1506, 0], ["O", "4a", 0, 0.2108, 0.0513], ["N", "8b", 0.2183, 0.1241, 0.6552]], "relaxed_in": "r²SCAN", "starting_structure": "a measured one from the Crystallography Open Database"}, "ground_state": {"method": "r²SCAN", "program": "our DFT code", "energy_above_hull_meV_per_atom": 0, "magnetic_order": "none"}, "notes_on_the_results": {"notes": ["VASP then relaxed the perfect cell and five of the defect's structures in DD-RSH-CAM, on the same lattice. The perfect cell's atoms moved by up to 0.10 Å, which gained 0.27 eV, and the defect's structures were given the same moves beforehand. The valence-band top is the perfect cell's highest level, moved by r²SCAN's step from its k-point to the true top. The gap of 8.13 eV is DD-RSH-CAM's by our DFT code on r²SCAN's structure, less the 0.11 eV by which relaxing narrowed it at the cell's k-point. DD-RSH-CAM's share of exact exchange falls from 100% at short range to 31% at long range, which is the inverse of the crystal's electronic permittivity, and is half way between at 0.3 Å.", "With r²SCAN, VASP also relaxed the states that are stable or nearly so in a larger supercell, of 160 atoms whose images lie 13.2 Å apart, and corrected them likewise. That changed their energies by −0.03 eV at +1, −0.02 eV at 0, −0.03 eV at −1, −0.04 eV at −2 and −0.01 eV at −3. DD-RSH-CAM wasn't run in that cell, and its energies at those charges are given the same changes.", "As the Fermi level rises through the gap, the defect's charge seems to go from +1 to 0, then −1, then −2, then −3. (+1/0) lies 4.85 eV above the valence-band top and 3.28 eV below the conduction-band bottom. (0/−1) lies 5.04 eV above the valence-band top and 3.10 eV below the conduction-band bottom. (−1/−2) isn't settled, and came out 7.60 eV above the valence-band top and 0.53 eV below the conduction-band bottom. (−2/−3) isn't settled, and came out 7.86 eV above the valence-band top and 0.28 eV below the conduction-band bottom.", "Counting from the valence-band top, the study from r²SCAN's energies, in HSE06's gap of 6.6 eV, has (+1/−1) at 3.76 eV; (−1/−2) at 6.41 eV. That puts (+1/−1) 2.84 eV and (−1/−2) 0.19 eV below HSE06's conduction-band bottom. Not all of that study's levels are settled.", "At a charge of +1, it has 2 Si at 1.73 Å, where O had 2 Si at 1.61 Å. At a charge of 0, with one unpaired electron and 65% of the atoms' spin on two Si, it has 2 Si at 1.71 Å, where O had 2 Si at 1.61 Å. At a charge of −1, it has 1 Si at 1.56 Å, where O had 2 Si at 1.61 Å (of which 1 Si is now 2.51 Å away), and lies 1.6 Å off the site. At a charge of −2, with one unpaired electron and 50% of the atoms' spin on two Si, it has 1 Si at 1.54 Å, where O had 2 Si at 1.61 Å (of which 1 Si is now 2.48 Å away), and lies 1.6 Å off the site. At a charge of −3, it has 1 Si at 1.53 Å, where O had 2 Si at 1.61 Å (of which 1 Si is now 2.68 Å away), and lies 2.0 Å off the site, and one Si atom has moved 1.8 Å off its site.", "The defect's own relaxation in DD-RSH-CAM gained 0.04 eV at +1, 0.02 eV at 0, 0.05 eV at −1, 0.10 eV at −2 and 0.10 eV at −3.", "At a charge of 0 the defect can capture a hole from the valence-band top, which frees 4.85 eV. The atoms then move, by 1.8 amu^½ Å in mass-weighted distance, and give 0.93 eV to phonons, so the emission peaks at 3.92 eV. Of that relaxation, 0.29 eV is the correction for the cell's size, mostly for the ions' polarisation beyond it. The motion and its forces are only those within the cell. By the forces that set off that motion, the phonons' mean energy is 96 meV, and so the Huang–Rhys factor is 9.6. That makes the band 0.70 eV wide at half its height in the cold, and 0.72 eV at 300 K. The two states' parabolas cross 4.1 eV up, which is the classical barrier to capture without light. Any error in DD-RSH-CAM's gap passes into these energies. Stiff modes rule the phonons' mean energy, so the Huang–Rhys factor is a lower bound. This hybrid's light wasn't checked against measurement.", "That near the conduction-band bottom, and at so high a charge, (−2/−3) may not lie in the gap at all, given the error of the correction for the cell's size.", "At a charge of −3 it has moved so far that it is really an interstitial beside a vacancy. Only the nearest neighbours are listed, so longer bonds may be left out.", "The charge 0 is stable by only 0.10 eV, which is within this method's error, so it may not be stable at all. In our tests on nine oxides of Zn, Cd or main-group metals, DD-RSH-CAM's gap was always wider than the measured one, by 0.7 eV on average. So this gap may be too wide, and levels may lie nearer one edge or both than is given.", "The functionals r²SCAN, HSE06 and DD-RSH-CAM agree that this defect can turn positive (a donor level) or negative (an acceptor level), but not on its charges: in r²SCAN and HSE06 it is stable at a charge of +1 and −1; in DD-RSH-CAM at +1, 0 and −1. A level counts here however deep it is, and needn't dope the crystal. Further charges may be stable in each. The one level that can be compared is (+1/−1): r²SCAN and HSE06 put it 57% and 57% of the way up their gaps, and differ by under 1% of the gap. These results aren't independent: each hybrid starts from r²SCAN's structures and spins and tries no other charge, and r²SCAN takes HSE06's band edges."]}, "run_times": {"this_property": ["Our DFT code, r²SCAN DFPT permittivity and Born charges with their ground state (10 atoms, 72 k-points, further k-points of its own for the field's response): 9 s on 4 vCPUs (AMD EPYC).", "Our DFT code, RPA@r²SCAN dielectric matrix at one q-point with its ground state (10 atoms, 6 k-points, 1,065 empty bands, 150 eV screening cutoff): 17 s on 16 vCPUs (AMD EPYC).", "Our DFT code, DD-RSH-CAM single point (10 atoms, 60 k-points): 16 s on 16 vCPUs (AMD EPYC).", "Our DFT code, DD-RSH-CAM's screened stand-in single point with band energies (10 atoms, 60 k-points, bands at 2 k-points): 23 s on 16 vCPUs (AMD EPYC).", "Our DFT code, r²SCAN single point (10 atoms, 72 k-points): 4 s on 4 vCPUs (AMD EPYC).", "Our DFT code, HSE06 single point with band energies (10 atoms, 60 k-points, bands at 2 k-points): 28 s on 16 vCPUs (AMD EPYC).", "Our DFT code, r²SCAN single point with band energies (10 atoms, 180 k-points, bands at 4 k-points): 5 s on 4 vCPUs (AMD EPYC).", "Our DFT code, r²SCAN DFPT Γ-point phonons, permittivity and Born charges with their ground state (10 atoms, 72 k-points, further k-points of its own for the field's response): 14 s on 16 vCPUs (AMD EPYC).", "pydefect, finite-size charge corrections, 29 runs: 2 to 4 s each on 4 vCPUs (AMD EPYC), summing to 89 s.", "Its runs, timed or not, include those on the perfect crystal, and the semilocal search for the defect's structures."]}}